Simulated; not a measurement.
{"step": "AlHBr2* → AlHBr* + Br*", "face": "Al₃Sc(111)", "about": "Part of a network of reactions for the thermal atomic layer deposition of Al3Sc on itself. The slab was cut from the crystal at rev-vdW-DF2's lattice (a = 4.094 Å), and is 7.3 Å thick, with its lowest 50% of atoms held and Al and Sc outermost. In rev-vdW-DF2 it had the lowest surface energy of 9 endings of 5 low-index faces that aren't polar, each in its smallest cell, at chemical potentials midway between those of the film's equilibria with its two neighbouring solids. In rev-vdW-DF2's tests of this slab with Cl, CO and an adatom, a finer k-mesh than the energies' moved an energy of adsorption by up to 0.03 eV (2.3%), a wider cell (where the site was the same) by 0.04 eV (2.8%), and more held layers by 0.11 eV (7.6%), where the percentages are of those energies' mean size.", "method": "Plane-wave PAW DFT in our DFT code. rev-vdW-DF2 made the structures and vibrations, from starts that learned potentials proposed, and r²SCAN+rVV10, optB88-vdW and RPBE are single points on those structures. optB88-vdW is close kin to rev-vdW-DF2, so their agreement shows little, and RPBE has no dispersion, so it binds large fragments too weakly. A star marks what is adsorbed. Each fragment is alone in its cell on a clean face, where a film that grows is crowded and rough. Energies are electronic, with no zero-point energy unless they say so. The slab is Al48Sc16, with its lowest 32 atoms held, in a cell of 1.16 nm² by 25 Å, with a dipole correction. Its k-mesh is 2×2 shifted for structures and 3×3 shifted for energies, which are extrapolated from a Gaussian smearing of 0.2 eV. Each energy had a search for lower electronic states. rev-vdW-DF2's also tested for a magnet, and the other methods have spin only where it found one. Wavenumbers are with the slab held still, so by the reduced mass the stretch of a bond to one of its atoms is too low, by up to about half where that atom is much the lighter. Reactants and products are each at their lowest found, and apart, from runs that aren't among those timed here. Free molecules and solids were relaxed in rev-vdW-DF2 too, in cells and meshes of their own, and each method has one cutoff for them and the slab. Atoms count as bonded within 1.22 times the sum of their covalent radii plus 0.1 Å, and hollows of different stacking aren't told apart.", "search": "The learned potential PET-MAD began 18 scans and 40 guesses with the bonds half made, and refined the lowest, which it also tried at 24 other places. Another learned potential climbed from 32 copies of the lowest tops. DFT tried 4 of the lowest paths, and a lower one may exist. Moves between sites and conformers are taken to be faster than the step. One calculator jumped between all these structures, which is the likely cause of any warning on its trajectory's energy.", "known_errors": ["Against 15 barriers of small molecules on Ru, Rh, Ir and NiAl, derived from measurements (three are those of functionals that match molecular beams, one of them RPBE), the mean absolute error was 0.41 eV (46% of the mean size) in rev-vdW-DF2, 0.50 (55%) in r²SCAN+rVV10, 0.35 (39%) in optB88-vdW and 0.16 (18%) in RPBE. On average rev-vdW-DF2 put the 7 from the gas 0.56 eV (77%) too low, the 5 splittings on the surface 0.29 eV (31%) too low and the 3 recombinations 0.28 eV (22%) too high. In rev-vdW-DF2, 29 differences between them of over 0.2 eV (0.87 on average) were 58% off, and 86% had the right sign. So rev-vdW-DF2 missed our pass mark (0.2 eV and 25%, with differences under 50% off and 85% right in sign). RPBE met it. Trends between faces are barely tested. No measured case had a halogen, a precursor or a large ligand, or was on Mo or a silicide.", "In all 26 whole reactions that were checked against tabulated enthalpies (of metal halides, carbonyls and RuO₄), all four methods put the way from the gaseous precursor to the film too far uphill, by a mean 1.6 to 1.9 eV a molecule (47% to 57% of the mean size). Their spread doesn't show this error, and how it's shared among the steps is unknown.", "A random 162 steps were searched again on PET-MAD alone, about three times as hard and from another seed. In rev-vdW-DF2 its top was over 0.1 eV lower (about 14% of a typical barrier) in 24, and that much higher in 11. Only 10 of the lower ones were converged saddles that lead to the products, and those were at most 0.5 eV lower.", "As a test of the program alone, VASP made r²SCAN+rVV10 single points on the same structures for 1099 steps of smaller fragments without spin. Its barriers differed from our DFT code's by a mean 0.004 eV (0.6% of their mean size), and by at most 0.03."], "outcome": "The top is a saddle that was converged on DFT's forces, with a negative curvature along its mode. DFT relaxations from its two sides gave the structures before and after it. Those could stop at 0.05 eV/Å, so either may be a shelf and no true minimum. The saddle's mode hardly changes the reacting Al–Br distance, so it's mainly another motion, such as a turn, a slide or an approach to the slab.", "top_above_the_reactants_eV": {"rev-vdW-DF2": 0.08, "r²SCAN+rVV10": 0.06, "optB88-vdW": 0.08, "RPBE": -0.06, "range": "0.14 eV, of values near zero (0.02 eV without RPBE)"}, "top_above_the_free_molecule_eV": {"rev-vdW-DF2": -1.84, "r²SCAN+rVV10": -1.93, "optB88-vdW": -1.85, "RPBE": -1.09, "range": "0.84 eV, 50% of their mean size (0.09 eV without RPBE)", "signs": "agree"}, "reaction_energy_eV": {"rev-vdW-DF2": -0.27, "r²SCAN+rVV10": -0.31, "optB88-vdW": -0.25, "RPBE": -0.36, "range": "0.11 eV, 37% of their mean size (0.06 eV without RPBE)", "signs": "agree"}, "rates": {"about": "By transition-state theory, at kT/h over the highest in free energy of the top and the two sides, with no tunnelling, diffusion or count of equivalent paths. Where two fragments meet, a constant is per site, and is to be multiplied by both coverages. The adsorbate's atoms vibrate harmonically on a rigid slab, with imaginary modes and those under 50 cm⁻¹ raised to that, which understates the entropy of what is loosely bound.", "°C": [200, 300, 400], "forward": {"rev-vdW-DF2_zero_point_change_to_the_top_eV": 0.01, "rev-vdW-DF2_prefactor_over_the_top_at_300_°C_per_s": "7.0e+11", "log10_rate_constant_per_s": {"rev-vdW-DF2": [10.9, 11.0, 11.1], "r²SCAN+rVV10": [11.1, 11.2, 11.3], "optB88-vdW": [10.9, 11.0, 11.1], "RPBE": [12.3, 12.2, 12.1], "range": [1.4, 1.2, 1.0], "range_without_RPBE": [0.2, 0.2, 0.2]}}, "backward": {"rev-vdW-DF2_zero_point_change_to_the_top_eV": 0.0, "rev-vdW-DF2_prefactor_over_the_top_at_300_°C_per_s": "1.4e+12", "log10_rate_constant_per_s": {"rev-vdW-DF2": [8.4, 9.0, 9.5], "r²SCAN+rVV10": [8.2, 8.9, 9.4], "optB88-vdW": [8.6, 9.2, 9.6], "RPBE": [8.9, 9.5, 9.9], "range": [0.7, 0.6, 0.5], "range_without_RPBE": [0.4, 0.3, 0.2]}}, "from_the_gas": {"about": "Of an ideal gas that is trapped at every collision, and then either leaves or takes this step, on 15 sites a nm².", "collisions_per_site_and_s_at_10_Pa": [5900.0, 5400.0, 4900.0], "log10_chance_per_collision": {"rev-vdW-DF2": [0.0, 0.0, 0.0], "r²SCAN+rVV10": [0.0, 0.0, 0.0], "optB88-vdW": [0.0, 0.0, 0.0], "RPBE": [0.0, 0.0, 0.0], "range": [0.0, 0.0, 0.0], "range_without_RPBE": [0.0, 0.0, 0.0]}}}, "in_rev-vdW-DF2": {"apart": {"AlHBr2*": "Al to 2 Al and 1 Sc; Br to 1 Al and 1 Sc; Br to 1 Sc", "AlHBr*": "Al to 2 Al and 1 Sc; H to 1 Sc", "Br*": "Br to 2 Al and 1 Sc"}, "along_the_path": {"before": {"eV_against_the_top_on_the_structures_mesh": -0.01, "parting_Al1–Br2_Å": 2.4, "bonded": "Al to 2 Al and 1 Sc; Br to 1 Al; H to 1 Sc"}, "top": {"eV_against_the_top_on_the_structures_mesh": 0.0, "parting_Al1–Br2_Å": 2.48, "bonded": "Al to 2 Al and 1 Sc; Br to 1 Al; H to 1 Sc"}, "after": {"eV_against_the_top_on_the_structures_mesh": -0.32, "parting_Al1–Br2_Å": 4.49, "bonded": "Al to 2 Al and 1 Sc; Br to 2 Al and 1 Sc; H to 1 Sc"}}, "at_the_top": {"bonds_to_the_slab_Å": {"Al1–Al(s)": [2.66, 3.04], "Al1–Sc(s)": [2.83], "Br2–Al(s)": [2.8], "H4–Sc(s)": [2.06]}, "own_bonds_Å": {"Al1–Br2": 2.48, "Al1–Br3": 2.28, "Al1–H4": 1.67}, "bader_charge_e": -0.77, "bader_charges_e": {"Al1": 1.51, "Br2": -0.78, "Br3": -0.77, "H4": -0.73}, "work_function_eV": {"clean": 4.43, "with_it": 5.02}, "d_band_centre_of_the_bonded_atoms_when_clean_eV": 1.95, "largest_move_of_a_slab_atom_Å": 0.12, "wavenumbers_cm-1": "14 29 40 63 75 114 192 247 410 474 1020 1483", "structure_Å": "Al1 0.00 0.00 2.15; Br2 1.83 -1.62 2.57; Br3 -1.39 -0.13 3.96; H4 0.62 1.53 1.90; Sc(s) 0.36 1.62 -0.14; Al(s) -1.13 -0.90 -0.08; Al(s) 1.88 -0.81 -0.10"}}, "notes": ["No barrier was sought between the gas and its adsorbed state.", "In RPBE the top lies below the reactants or the products, so the barrier is only the rise to the higher of those."], "doubts": ["Some of these results are doubtful; see the notes after them."], "notes_on_the_results": {"doubts": ["On a rigid slab the saddle has no imaginary mode, so its lowest one is left out of the rates."]}, "run_times": ["a search for a fragment's poses with the learned potential PET-MAD (68 atoms): 492 s on 16 vCPUs (AMD EPYC).", "a search for a step's saddles with the learned potential PET-MAD (68 atoms): 425 s on 16 vCPUs (AMD EPYC).", "rev-vdW-DF2 search for a saddle and its ends in our DFT code, with the learned potential PET-MAD choosing the steps, 2 runs (68 atoms): 268 to 404 s each on 16 vCPUs (AMD EPYC).", "rev-vdW-DF2 relaxation of a slab in our DFT code (64 atoms): 17 s on 16 vCPUs (AMD EPYC).", "rev-vdW-DF2 single point on a slab in our DFT code, with a search for lower electronic states, 3 runs (64 to 68 atoms): 14 to 148 s each on 16 vCPUs (AMD EPYC).", "r²SCAN+rVV10 single point on a slab in our DFT code, with a search for lower electronic states, 2 runs (64 to 68 atoms): 59 to 65 s each on 16 vCPUs (AMD EPYC).", "optB88-vdW single point on a slab in our DFT code, with a search for lower electronic states, 2 runs (64 to 68 atoms): 23 to 24 s each on 16 vCPUs (AMD EPYC).", "RPBE single point on a slab in our DFT code, with a search for lower electronic states, 2 runs (64 to 68 atoms): 12 to 29 s each on 16 vCPUs (AMD EPYC).", "searches for saddles and their ends with a learned potential, and not DFT (68 atoms): 23 s on one shared H100.", "rev-vdW-DF2 force constants of an adsorbate by finite differences in our DFT code (68 atoms): 215 s on 16 vCPUs (AMD EPYC)."]}